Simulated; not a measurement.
{"formula": "K2BeSnSe4", "space_group": "I-4", "property": "band gap", "method": {"name": "HSE06, without phonons or spin–orbit coupling, but for the values that name the coupling", "program": "dft", "known_error": "In our tests on 150 semiconductors to which it gave 1 to 4 eV, HSE06 missed the measured gap by 0.3 eV on average, and was up to about 1 eV too narrow in ionic ones."}, "notes": ["The change that spin–orbit coupling makes to the gap is from HSE06 made self-consistent with it."], "values": {"band_gap_eV": 2.62, "gap_type": "direct", "valence_top_at": "Γ", "conduction_bottom_at": "Γ", "least_direct_gap_eV": 2.62, "band_gap_with_spin_orbit_eV": 2.59, "least_direct_gap_with_spin_orbit_eV": 2.59}, "structure": {"cell": {"a": 7.242, "c": 8.482}, "sites": [["K", "2a", 0, 0, 0], ["K", "2c", 0, 0.5, 0.25], ["Be", "2b", 0, 0, 0.5], ["Sn", "2d", 0, 0.5, 0.75], ["Se", "8g", 0.159, 0.236, 0.6053]], "relaxed_in": "r²SCAN+rVV10", "starting_structure": "a calculated one from the Alexandria database"}, "ground_state": {"method": "r²SCAN+rVV10", "program": "dft", "energy_above_hull_meV_per_atom": 27, "band_gap_eV": 2.17, "band_gap_with_spin_orbit_eV": 2.14, "magnetic_order": "none"}, "run_times": {"this_property": ["HSE06 single point with band energies (8 atoms, 4×4×4 k-mesh, bands at 1 k-point): 15 s on 16 vCPUs (Intel Xeon).", "HSE06 single point (8 atoms, 16 k-points): 5 s on 16 vCPUs (AMD EPYC).", "HSE06+SOC single point (8 atoms, 16 k-points): 29 s on 16 vCPUs (Intel Xeon).", "Together these used 13 vCPU-minutes."]}}